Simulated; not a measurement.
{"material": "amorphous SiO₂/largely crystalline HfO₂ with an oxide layer of 75% Sn and 25% Y", "family": "dipole layers between amorphous silica and largely crystalline hafnia", "design": {"dopant": "Sn", "codopant": "Y", "share": 25}, "added_cations_1e14_per_cm2": {"Sn": 5.44, "Y": 1.81}, "method": "Learned potentials made this structure. NEP89 quenched the two films, and PET-MAD relaxed them, and then, with every mass set to 25 u, melted the middle of the stack at 5000 K, held it at 3200 K for 4.5 ps, cooled it to 1400 K in 9 ps and then to 100 K, and relaxed it. r²SCAN at 500 eV (PAW, Γ point, dipole correction) then relaxed it for up to 12 steps, towards 0.12 eV/Å. Atoms tagged 0 stayed where the potentials put them, and those tagged 2 moved as one body. The undoped stacks' and crystalline oxides' values were calculated beforehand in the DFT code, with the same PAW files. A threshold shift is the vacuum step of a blank, which is the same stack with a layer of HfO₂, less this stack's.", "check_against_measurements": "This method missed its check: for six elements, differences between mean shifts were 0.32 V off, where 0.25 was allowed and predicting no change gives 0.44. That supports a large change's direction, and not its size. The other quantities are unchecked. No measured shift was compared for Sn. Measured with Y alone, in other stacks: −0.14 V for 0.1 nm of its oxide, and −0.22 V for 0.7 nm (Zheng et al., IEEE Transactions on Electron Devices, 2022).", "limits": "There is no silicon channel, gate metal or fixed charge, and the layer was put at the interface by hand. The potentials have no explicit long-range electrostatics. PET-MAD's energies favour large dipoles more than r²SCAN's do, so it probably exaggerates differences between layers. The slab's free faces can set its gap. The melt's height is fixed by an assumed volume for each oxide, which the added thickness mostly repeats.", "note": "This is one small glass. Its step scatters from glass to glass by 0.6 to 1.2 V, depending on the layer, so only the mean of many is a prediction. A state's shares are as the DFT code divides it among the atoms, and another division would give other shares.", "zero_of_the_shifts": "The blank only adds HfO₂ to HfO₂, which should shift nothing, yet its vacuum step lies 0.26 ± 0.05 V from that of the stack with no layer, for an unknown cause. So the zero of these shifts is unsure by about that much, and those from the blank were mostly more negative than the measured ones. This layer's mean shift is negative from the blank and positive from the stack with no layer, so the calculation doesn't show which way it moves a threshold.", "threshold_shift_of_all_cells_V": {"mean": -0.056, "standard_error": 0.067, "cells": 123, "mean_from_the_stack_with_no_layer": 0.187}, "r2SCAN": {"vacuum_step_hafnia_less_silica_eV": -1.686, "slab_gap_eV": 3.543, "highest_filled_state_shares": {"O": 0.96, "Si": 0.0, "Hf": 0.02, "Sn": 0.02, "Y": 0.0}, "lowest_empty_state_shares": {"O": 0.55, "Si": 0.02, "Hf": 0.16, "Sn": 0.27, "Y": 0.0}, "threshold_shift_V": 0.42, "largest_force_left_eV_per_angstrom": 0.108, "dopants": {"Sn": {"effective_coordination_number": 5.16, "oxygen_bond_angstrom": 2.044, "share_of_its_oxygens_on_Si": 0.6, "share_of_its_oxygens_on_Hf": 0.47}, "Y": {"effective_coordination_number": 5.84, "oxygen_bond_angstrom": 2.331, "share_of_its_oxygens_on_Si": 0.62, "share_of_its_oxygens_on_Hf": 0.46}}, "Si_O_Si_bridges": 38, "oxygens_on_one_Si": 21, "O_O_bonds": 0}, "structure_from_the_learned_potentials": {"cell_angstrom": [10.5, 10.5, 29.0], "elements": "O O Si O O O O O O Si Si O Si Si Si O O O Si O O O Si O O O Si Si O O Si O O O Si O Si O O Si O O O O O Si O Si O Si Si O O Si Si Si O O O O O Si O O O O Si Si O O O O Hf O O Hf Hf O O Hf O O O Hf O O O O O O O O O Hf O O O Hf Hf O O Hf O Hf O O Hf O Hf O Hf O O O Hf O Hf Hf O O O O O Hf Hf O Hf Hf Hf Hf O O O O O O Hf O O O O Hf O O Sn Sn O O O O O Y O O O Y O O Sn O O O O Sn O Sn Sn", "tags": "01111011100000101111101111100001011011100010001001100011011011101101010121122121111122211211222211222111122221212111122222112112111111221122222211111111111111111111111", "positions_angstrom": [[4.499, 5.243, 7.956], [2.062, 2.903, 9.664], [7.434, 4.596, 11.093], [5.489, 8.734, 16.36], [1.901, 7.933, 11.045], [5.368, 9.921, 7.786], [2.705, 3.366, 16.454], [8.928, 0.452, 10.439], [10.298, 6.672, 10.019], [0.792, 3.009, 8.606], [7.914, 2.068, 6.332], [8.447, 5.785, 8.465], [2.76, 0.124, 5.592], [0.438, 2.083, 5.822], [8.724, 6.823, 9.649], [2.792, 8.955, 5.178], [2.115, 4.006, 12.078], [8.526, 8.423, 9.395], [8.694, 4.639, 15.084], [5.342, 7.026, 9.858], [9.881, 8.69, 11.614], [0.823, 3.657, 5.437], [3.068, 9.099, 11.022], [5.926, 0.966, 9.789], [4.217, 8.341, 11.863], [9.054, 4.454, 11.057], [2.677, 10.082, 13.598], [3.788, 9.513, 7.979], [1.086, 4.467, 7.888], [6.609, 2.054, 5.327], [2.963, 7.455, 6.009], [3.686, 5.035, 10.395], [4.731, 3.863, 5.702], [7.444, 2.632, 10.95], [4.991, 5.506, 9.497], [4.02, 1.155, 5.173], [3.063, 3.56, 10.792], [7.158, 3.976, 14.743], [4.532, 4.196, 14.179], [8.201, 5.135, 7.008], [9.337, 1.757, 5.579], [6.716, 5.608, 6.439], [4.174, 9.982, 14.415], [8.079, 3.522, 7.036], [2.84, 0.066, 7.211], [6.01, 0.874, 8.202], [7.712, 6.43, 10.937], [5.057, 2.26, 5.86], [9.622, 5.495, 6.238], [9.114, 2.067, 10.704], [5.866, 1.856, 11.139], [3.342, 8.028, 7.486], [1.396, 0.926, 5.132], [5.08, 5.308, 6.427], [0.375, 7.421, 11.332], [5.785, 3.836, 18.92], [7.493, 1.018, 7.523], [2.374, 8.477, 13.91], [4.428, 2.675, 11.058], [1.676, 6.366, 6.026], [6.292, 4.569, 9.883], [5.922, 5.039, 13.912], [9.889, 2.693, 9.387], [4.261, 6.503, 5.628], [3.417, 9.607, 9.556], [2.003, 0.794, 14.356], [0.707, 5.04, 6.375], [8.647, 9.39, 10.74], [0.707, 1.94, 7.404], [2.639, 10.329, 11.981], [5.08, 1.998, 7.472], [5.876, 1.052, 12.497], [9.05, 4.722, 22.33], [5.118, 4.823, 20.054], [0.388, 7.79, 18.142], [3.798, 2.135, 23.435], [7.298, 2.136, 23.437], [4.115, 0.101, 18.096], [5.547, 6.084, 23.81], [3.955, 1.087, 19.787], [7.712, 2.171, 17.995], [9.013, 7.582, 19.815], [8.774, 8.77, 16.265], [9.154, 3.704, 18.561], [0.294, 8.858, 22.054], [9.051, 3.28, 23.859], [3.798, 8.858, 22.05], [7.213, 4.654, 18.813], [7.206, 7.483, 17.916], [3.802, 6.136, 21.851], [5.608, 10.25, 20.217], [7.209, 9.252, 11.453], [7.292, 8.856, 22.052], [9.043, 9.97, 22.337], [7.296, 6.138, 21.851], [9.044, 0.836, 23.809], [2.016, 5.048, 20.135], [9.094, 8.935, 18.15], [5.546, 9.974, 22.34], [7.303, 3.608, 22.043], [2.047, 3.277, 23.853], [0.166, 1.07, 19.752], [3.693, 7.936, 18.068], [3.595, 8.302, 15.731], [9.063, 10.265, 20.187], [0.298, 6.138, 21.85], [5.551, 4.724, 22.328], [5.547, 0.839, 23.816], [0.295, 7.381, 23.44], [0.371, 2.55, 18.379], [3.797, 7.382, 23.44], [9.918, 4.178, 14.164], [9.042, 8.526, 23.864], [7.302, 10.07, 18.289], [7.259, 7.668, 15.683], [9.177, 5.043, 20.22], [5.58, 8.952, 18.397], [0.296, 2.134, 23.433], [2.046, 6.082, 23.806], [3.8, 3.606, 22.041], [2.046, 0.835, 23.806], [0.294, 0.887, 21.85], [5.839, 5.972, 15.418], [7.394, 1.006, 19.694], [7.293, 7.382, 23.441], [7.799, 0.992, 14.998], [1.915, 3.95, 18.258], [2.046, 9.969, 22.334], [1.907, 9.053, 18.468], [0.296, 6.434, 19.718], [2.049, 7.62, 20.029], [3.447, 5.362, 17.959], [0.206, 5.098, 18.178], [0.197, 10.3, 18.224], [3.804, 0.887, 21.852], [2.046, 8.525, 23.862], [3.684, 6.446, 19.669], [2.32, 9.53, 16.535], [7.294, 0.888, 21.853], [0.298, 3.607, 22.039], [5.543, 8.529, 23.868], [2.05, 4.721, 22.328], [9.047, 6.084, 23.808], [5.549, 3.282, 23.854], [6.094, 7.656, 11.663], [4.129, 4.821, 16.078], [5.271, 6.391, 13.01], [2.822, 2.547, 19.3], [3.096, 6.392, 15.244], [6.708, 8.685, 13.997], [5.308, 1.512, 15.57], [3.21, 1.192, 16.075], [5.544, 7.444, 19.874], [10.077, 2.261, 11.975], [8.487, 6.217, 15.044], [2.973, 6.481, 12.959], [0.634, 6.244, 12.448], [6.741, 4.577, 12.529], [7.028, 2.418, 16.134], [9.008, 2.291, 20.082], [5.693, 2.357, 19.654], [5.417, 3.643, 17.326], [2.075, 10.44, 20.103], [6.186, 0.12, 14.224], [8.793, 3.859, 16.511], [7.362, 6.475, 19.739], [0.086, 4.165, 12.346]]}, "structure_after_r2SCAN": {"cell_angstrom": [10.5, 10.5, 29.0], "elements": "O O Si O O O O O O Si Si O Si Si Si O O O Si O O O Si O O O Si Si O O Si O O O Si O Si O O Si O O O O O Si O Si O Si Si O O Si Si Si O O O O O Si O O O O Si Si O O O O Hf O O Hf Hf O O Hf O O O Hf O O O O O O O O O Hf O O O Hf Hf O O Hf O Hf O O Hf O Hf O Hf O O O Hf O Hf Hf O O O O O Hf Hf O Hf Hf Hf Hf O O O O O O Hf O O O O Hf O O Sn Sn O O O O O Y O O O Y O O Sn O O O O Sn O Sn Sn", "tags": "01111011100000101111101111100001011011100010001001100011011011101101010121122121111122211211222211222111122221212111122222112112111111221122222211111111111111111111111", "positions_angstrom": [[4.499, 5.243, 7.956], [2.064, 2.913, 9.658], [7.44, 4.686, 11.035], [5.428, 8.93, 16.163], [1.893, 7.961, 11.005], [5.368, 9.921, 7.786], [2.594, 3.542, 16.292], [8.936, 0.487, 10.386], [10.304, 6.723, 9.952], [0.792, 3.009, 8.606], [7.914, 2.068, 6.332], [8.447, 5.785, 8.465], [2.76, 0.124, 5.592], [0.438, 2.083, 5.822], [8.725, 6.868, 9.602], [2.792, 8.955, 5.178], [2.095, 4.04, 12.047], [8.541, 8.463, 9.314], [8.632, 4.731, 14.95], [5.298, 7.083, 9.852], [9.86, 8.72, 11.554], [0.823, 3.657, 5.437], [3.029, 9.158, 10.989], [5.92, 0.986, 9.783], [4.186, 8.439, 11.848], [9.054, 4.538, 11.022], [2.523, 10.193, 13.491], [3.788, 9.513, 7.979], [1.086, 4.467, 7.888], [6.609, 2.054, 5.327], [2.963, 7.455, 6.009], [3.67, 5.081, 10.394], [4.731, 3.863, 5.702], [7.448, 2.68, 10.892], [4.975, 5.557, 9.488], [4.02, 1.155, 5.173], [3.06, 3.594, 10.775], [7.104, 4.024, 14.649], [4.485, 4.27, 14.074], [8.201, 5.135, 7.008], [9.337, 1.757, 5.579], [6.716, 5.608, 6.439], [4.036, 10.124, 14.291], [8.079, 3.522, 7.036], [2.84, 0.066, 7.211], [6.01, 0.874, 8.202], [7.704, 6.502, 10.888], [5.057, 2.26, 5.86], [9.622, 5.495, 6.238], [9.095, 2.092, 10.667], [5.876, 1.916, 11.102], [3.342, 8.028, 7.486], [1.396, 0.926, 5.132], [5.08, 5.308, 6.427], [0.36, 7.456, 11.276], [5.683, 4.01, 18.776], [7.493, 1.018, 7.523], [2.246, 8.593, 13.815], [4.433, 2.727, 11.03], [1.676, 6.366, 6.026], [6.285, 4.628, 9.846], [5.881, 5.101, 13.808], [9.882, 2.731, 9.37], [4.261, 6.503, 5.628], [3.405, 9.648, 9.535], [1.859, 0.929, 14.22], [0.707, 5.04, 6.375], [8.645, 9.427, 10.659], [0.707, 1.94, 7.404], [2.525, 10.409, 11.877], [5.08, 1.998, 7.472], [5.892, 1.124, 12.464], [8.959, 4.944, 22.154], [5.006, 5.01, 19.886], [0.322, 7.983, 17.963], [3.708, 2.358, 23.26], [7.208, 2.358, 23.262], [3.985, 0.25, 17.943], [5.457, 6.307, 23.635], [3.865, 1.275, 19.617], [7.644, 2.325, 17.842], [8.917, 7.791, 19.602], [8.703, 8.838, 16.062], [9.072, 3.895, 18.419], [0.204, 9.081, 21.878], [8.96, 3.502, 23.684], [3.707, 9.08, 21.875], [7.116, 4.814, 18.682], [7.09, 7.617, 17.72], [3.712, 6.358, 21.676], [5.52, 10.436, 20.034], [7.19, 9.316, 11.326], [7.202, 9.079, 21.877], [8.952, 10.193, 22.162], [7.206, 6.36, 21.676], [8.953, 1.058, 23.634], [1.925, 5.257, 19.96], [9.026, 9.112, 17.927], [5.455, 10.196, 22.164], [7.212, 3.83, 21.868], [1.957, 3.5, 23.678], [0.068, 1.254, 19.584], [3.622, 8.107, 17.885], [3.497, 8.45, 15.586], [8.976, 10.458, 20.022], [0.208, 6.361, 21.675], [5.46, 4.946, 22.153], [5.456, 1.062, 23.641], [0.204, 7.603, 23.264], [0.296, 2.746, 18.248], [3.706, 7.604, 23.264], [9.887, 4.232, 14.099], [8.952, 8.748, 23.689], [7.226, 10.23, 18.11], [7.174, 7.737, 15.515], [9.074, 5.278, 20.048], [5.496, 9.136, 18.217], [0.206, 2.357, 23.258], [1.955, 6.304, 23.631], [3.71, 3.828, 21.866], [1.956, 1.058, 23.631], [0.204, 1.11, 21.675], [5.794, 6.036, 15.324], [7.313, 1.177, 19.528], [7.202, 7.604, 23.266], [7.696, 1.015, 14.953], [1.823, 4.14, 18.095], [1.955, 10.192, 22.159], [1.83, 9.261, 18.301], [0.218, 6.645, 19.538], [1.976, 7.832, 19.852], [3.363, 5.546, 17.791], [0.12, 5.296, 18.025], [0.103, 10.494, 18.044], [3.713, 1.11, 21.677], [1.955, 8.747, 23.687], [3.6, 6.64, 19.49], [2.213, 9.69, 16.369], [7.203, 1.11, 21.678], [0.208, 3.83, 21.864], [5.453, 8.751, 23.693], [1.959, 4.944, 22.153], [8.956, 6.306, 23.633], [5.458, 3.504, 23.679], [6.071, 7.752, 11.632], [4.06, 4.948, 15.939], [5.239, 6.432, 12.906], [2.771, 2.754, 19.121], [3.076, 6.524, 15.086], [6.572, 8.728, 13.815], [5.203, 1.601, 15.48], [3.067, 1.361, 15.91], [5.474, 7.631, 19.698], [10.044, 2.303, 11.947], [8.362, 6.296, 14.781], [2.949, 6.541, 12.822], [0.621, 6.277, 12.381], [6.733, 4.63, 12.461], [6.925, 2.5, 16.005], [8.912, 2.481, 19.93], [5.612, 2.534, 19.507], [5.314, 3.786, 17.194], [1.98, 10.651, 19.935], [6.074, 0.167, 14.179], [8.74, 4.057, 16.414], [7.286, 6.656, 19.56], [0.069, 4.199, 12.288]]}, "run_times": ["melt and quench of 2 cells with the learned potential PET-MAD, 64 runs (167 atoms): 2,192 to 5,399 s each on 4 vCPUs (AMD EPYC, Intel Xeon).", "r²SCAN relaxation, 127 runs (167 atoms): 117 to 1,279 s each on 16 vCPUs (AMD EPYC, Intel Xeon).", "HSE06 single point, 4 runs (167 atoms): 496 to 995 s each on 16 vCPUs (AMD EPYC, Intel Xeon)."]}